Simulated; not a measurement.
{"step": "Ni(CH3CH(CH2)CH3)(tmeda)Cl* → Ni(CH3C(CH2)CH3)(tmeda)Cl* + H*", "abbreviations": {"CH3CH(CH2)CH3": "isobutyl, C4H9", "tmeda": "tetramethylethylenediamine, C6H16N2"}, "face": "NiAl(110)", "about": "Part of a network of reactions for the thermal atomic layer deposition of NiAl on itself. The slab was cut from the crystal at rev-vdW-DF2's lattice (a = 2.881 Å), and is 6.2 Å thick, with its lowest 50% of atoms held and Al and Ni outermost. In rev-vdW-DF2 it had the lowest surface energy of 8 endings of 5 low-index faces that aren't polar, each in its smallest cell, at chemical potentials midway between those of the film's equilibria with its two neighbouring solids. In rev-vdW-DF2's tests of this slab with Cl, CO and an adatom, a finer k-mesh than the energies' moved an energy of adsorption by up to 0.02 eV (1.2%), a wider cell (where the site was the same) by 0.01 eV (1.1%), and more held layers by 0.04 eV (2.9%), where the percentages are of those energies' mean size.", "method": "Plane-wave PAW DFT in our DFT code. rev-vdW-DF2 made the structures and vibrations, from starts that learned potentials proposed, and r²SCAN+rVV10, optB88-vdW and RPBE are single points on those structures. optB88-vdW is close kin to rev-vdW-DF2, so their agreement shows little, and RPBE has no dispersion, so it binds large fragments too weakly. A star marks what is adsorbed. Each fragment is alone in its cell on a clean face, where a film that grows is crowded and rough. Energies are electronic, with no zero-point energy unless they say so. The slab is Al56Ni56, with its lowest 56 atoms held, in a cell of 1.64 nm² by 25 Å, with a dipole correction. Its k-mesh is 2×2 shifted for structures and 3×3 for energies, which are extrapolated from a Gaussian smearing of 0.2 eV. Each energy had a search for lower electronic states. rev-vdW-DF2's also tested for a magnet, and the other methods have spin only where it found one. Wavenumbers are with the slab held still, so by the reduced mass the stretch of a bond to one of its atoms is too low, by up to about half where that atom is much the lighter. Reactants and products are each at their lowest found, and apart, from runs that aren't among those timed here. Atoms count as bonded within 1.22 times the sum of their covalent radii plus 0.1 Å, and hollows of different stacking aren't told apart.", "search": "The learned potential PET-MAD began 18 scans and 40 guesses with the bonds half made, and refined the lowest, which it also tried at 24 other places. Another learned potential climbed from 32 copies of the lowest tops. DFT tried 4 of the lowest paths, and a lower one may exist. Moves between sites and conformers are taken to be faster than the step. One calculator jumped between all these structures, which is the likely cause of any warning on its trajectory's energy.", "known_errors": ["Against 15 barriers of small molecules on Ru, Rh, Ir and NiAl, derived from measurements (three are those of functionals that match molecular beams, one of them RPBE), the mean absolute error was 0.41 eV (46% of the mean size) in rev-vdW-DF2, 0.50 (55%) in r²SCAN+rVV10, 0.35 (39%) in optB88-vdW and 0.16 (18%) in RPBE. On average rev-vdW-DF2 put the 7 from the gas 0.56 eV (77%) too low, the 5 splittings on the surface 0.29 eV (31%) too low and the 3 recombinations 0.28 eV (22%) too high. In rev-vdW-DF2, 29 differences between them of over 0.2 eV (0.87 on average) were 58% off, and 86% had the right sign. So rev-vdW-DF2 missed our pass mark (0.2 eV and 25%, with differences under 50% off and 85% right in sign). RPBE met it. Trends between faces are barely tested. No measured case had a halogen, a precursor or a large ligand, or was on Mo or a silicide.", "In all 26 whole reactions that were checked against tabulated enthalpies (of metal halides, carbonyls and RuO₄), all four methods put the way from the gaseous precursor to the film too far uphill, by a mean 1.6 to 1.9 eV a molecule (47% to 57% of the mean size). Their spread doesn't show this error, and how it's shared among the steps is unknown.", "A random 162 steps were searched again on PET-MAD alone, about three times as hard and from another seed. In rev-vdW-DF2 its top was over 0.1 eV lower (about 14% of a typical barrier) in 24, and that much higher in 11. Only 10 of the lower ones were converged saddles that lead to the products, and those were at most 0.5 eV lower.", "As a test of the program alone, VASP made r²SCAN+rVV10 single points on the same structures for 1099 steps of smaller fragments without spin. Its barriers differed from our DFT code's by a mean 0.004 eV (0.6% of their mean size), and by at most 0.03."], "outcome": "The top is a saddle that was converged on DFT's forces, with a negative curvature along its mode. DFT relaxations from its two sides gave the structures before and after it. Those could stop at 0.05 eV/Å, so either may be a shelf and no true minimum.", "top_above_the_reactants_eV": {"rev-vdW-DF2": 1.29, "r²SCAN+rVV10": 1.36, "optB88-vdW": 1.35, "RPBE": 1.52, "range": "0.23 eV, 17% of their mean size (0.07 eV without RPBE)"}, "reaction_energy_eV": {"rev-vdW-DF2": 0.2, "r²SCAN+rVV10": -0.19, "optB88-vdW": 0.25, "RPBE": -0.11, "range": "0.44 eV, 235% of their mean size (0.44 eV without RPBE)", "signs": "differ"}, "rates": {"about": "By transition-state theory, at kT/h over the highest in free energy of the top and the two sides, with no tunnelling, diffusion or count of equivalent paths. Where two fragments meet, a constant is per site, and is to be multiplied by both coverages. The adsorbate's atoms vibrate harmonically on a rigid slab, with imaginary modes and those under 50 cm⁻¹ raised to that, which understates the entropy of what is loosely bound.", "°C": [200, 300, 400], "forward": {"rev-vdW-DF2_zero_point_change_to_the_top_eV": -0.25, "rev-vdW-DF2_prefactor_over_the_top_at_300_°C_per_s": "1.1e+13", "log10_rate_constant_per_s": {"rev-vdW-DF2": [1.9, 3.9, 5.4], "r²SCAN+rVV10": [1.1, 3.3, 4.8], "optB88-vdW": [1.2, 3.3, 4.9], "RPBE": [-0.6, 1.9, 3.6], "range": [2.5, 2.0, 1.8], "range_without_RPBE": [0.8, 0.6, 0.6]}}, "backward": {"rev-vdW-DF2_zero_point_change_to_the_top_eV": -0.08, "rev-vdW-DF2_prefactor_over_the_top_at_300_°C_per_s": "4.4e+12", "log10_rate_constant_per_s": {"rev-vdW-DF2": [1.8, 3.8, 5.1], "r²SCAN+rVV10": [-3.0, -0.3, 1.7], "optB88-vdW": [1.7, 3.6, 5.0], "RPBE": [-3.9, -1.0, 1.1], "range": [5.7, 4.8, 4.0], "range_without_RPBE": [4.8, 4.1, 3.4]}}}, "in_rev-vdW-DF2": {"apart": {"Ni(CH3CH(CH2)CH3)(tmeda)Cl*": "Cl to 1 Al", "Ni(CH3C(CH2)CH3)(tmeda)Cl*": "Cl to 1 Al", "H*": "H to 1 Al and 2 Ni"}, "along_the_path": {"before": {"eV_against_the_top_on_the_structures_mesh": -1.03, "parting_C5–H6_Å": 1.11, "bonded": "Cl to 1 Al"}, "top": {"eV_against_the_top_on_the_structures_mesh": 0.0, "parting_C5–H6_Å": 1.96, "bonded": "H to 1 Ni; Cl to 1 Al"}, "after": {"eV_against_the_top_on_the_structures_mesh": -0.77, "parting_C5–H6_Å": 5.88, "bonded": "H to 1 Ni; Cl to 1 Al and 1 Ni"}}, "at_the_top": {"bonds_to_the_slab_Å": {"H6–Ni(s)": [1.57], "Cl39–Al(s)": [2.45]}, "own_bonds_Å": {"Ni1–C2": 2.0, "C2–C5": 1.42, "C5–C7": 1.5, "C5–C11": 1.5, "Ni1–N19": 2.1, "C15–N19": 1.48, "N19–C20": 1.48, "N19–C24": 1.48, "C24–C27": 1.51, "Ni1–N30": 2.02, "C27–N30": 1.49, "N30–C31": 1.49, "N30–C35": 1.48, "Ni1–Cl39": 2.23}, "bader_charge_e": -0.18, "bader_charges_e": {"Ni1": 0.61, "C2": -0.17, "C5": -0.02, "C7": 0.02, "C11": 0.02, "C15": 0.3, "N19": -0.93, "C20": 0.28, "C24": 0.32, "C27": 0.3, "N30": -0.91, "C31": 0.28, "C35": 0.3, "Cl39": -0.69}, "work_function_eV": {"clean": 4.87, "with_it": 3.03}, "d_band_centre_of_the_bonded_atoms_when_clean_eV": -1.54, "largest_move_of_a_slab_atom_Å": 0.19, "wavenumbers_cm-1": "219i 24 31 38 46 49 63 82 90 119 136 140 168 179 186 196 203 208 213 228 230 246 248 270 277 286 295 309 362 381 397 406 411 433 445 460 483 492 589 601 733 758 781 786 873 909 923 932 958 970 973 985 992 1005 1024 1026 1050 1074 1077 1102 1144 1166 1191 1211 1224 1244 1262 1270 1286 1325 1334 1342 1350 1369 1381 1384 1388 1404 1408 1410 1413 1420 1422 1425 1431 1434 1440 1445 1446 1452 1452 1455 1460 2522 2874 2890 2891 2894 2894 2901 2906 2914 2946 2950 2978 2987 2993 2994 2999 2999 3000 3010 3018 3046 3059 3060 3070", "structure_Å": "Ni1 0.00 0.00 3.64; C2 -1.18 -1.35 2.74; H3 -1.13 -0.76 1.78; H4 -0.59 -2.27 2.61; C5 -2.50 -1.62 3.18; H6 -3.13 -2.16 1.41; C7 -2.81 -2.91 3.88; H8 -3.82 -3.27 3.61; H9 -2.09 -3.70 3.64; H10 -2.82 -2.77 4.98; C11 -3.54 -0.55 3.33; H12 -4.55 -0.96 3.26; H13 -3.44 -0.06 4.32; H14 -3.43 0.26 2.59; C15 0.40 2.45 5.37; H16 -0.33 1.97 6.04; H17 -0.15 3.07 4.65; H18 1.07 3.09 5.96; N19 1.17 1.42 4.65; C20 2.07 2.08 3.68; H21 2.79 2.74 4.20; H22 1.47 2.68 2.99; H23 2.62 1.35 3.08; C24 1.95 0.63 5.63; H25 2.83 1.20 5.98; H26 1.31 0.45 6.50; C27 2.37 -0.67 5.00; H28 2.92 -1.30 5.72; H29 3.04 -0.49 4.15; N30 1.19 -1.41 4.48; C31 1.72 -2.49 3.61; H32 2.22 -2.06 2.73; H33 0.91 -3.15 3.26; H34 2.45 -3.10 4.18; C35 0.43 -2.03 5.59; H36 0.02 -1.26 6.26; H37 -0.41 -2.60 5.17; H38 1.09 -2.71 6.17; Cl39 -1.09 1.68 2.64; Ni(s) -3.36 -2.47 -0.11; Al(s) -1.02 1.68 0.19"}}, "notes": ["Whatever has over nine atoms other than H is in a wider cell than the rest. Each energy is taken against its own cell's clean slab."], "run_times": ["a search for a fragment's poses with the learned potential PET-MAD (151 atoms): 1,267 s on 16 vCPUs (Intel Xeon).", "a search for a step's saddles with the learned potential PET-MAD (151 atoms): 2,343 s on 16 vCPUs (AMD EPYC).", "rev-vdW-DF2 search for a saddle and its ends in our DFT code, with the learned potential PET-MAD choosing the steps, 2 runs (151 atoms): 2,850 to 5,528 s each on 16 vCPUs (AMD EPYC, Intel Xeon).", "rev-vdW-DF2 relaxation of a slab in our DFT code (112 atoms): 39 s on 16 vCPUs (AMD EPYC).", "rev-vdW-DF2 single point on a slab in our DFT code, with a search for lower electronic states, 3 runs (112 to 151 atoms): 30 to 450 s each on 16 vCPUs (AMD EPYC).", "r²SCAN+rVV10 single point on a slab in our DFT code, with a search for lower electronic states, 2 runs (112 to 151 atoms): 181 to 301 s each on 16 vCPUs (AMD EPYC).", "optB88-vdW single point on a slab in our DFT code, with a search for lower electronic states, 2 runs (112 to 151 atoms): 49 to 122 s each on 16 vCPUs (AMD EPYC).", "RPBE single point on a slab in our DFT code, with a search for lower electronic states, 2 runs (112 to 151 atoms): 39 to 97 s each on 16 vCPUs (AMD EPYC).", "searches for saddles and their ends with a learned potential, and not DFT (151 atoms): 31 s on one shared H100.", "rev-vdW-DF2 force constants of an adsorbate by finite differences in our DFT code, 7 runs (151 atoms): 865 to 2,788 s each on 16 vCPUs (AMD EPYC, Intel Xeon)."]}